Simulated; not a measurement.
{"formula": "LaMgPd2In4", "space_group": "Amm2", "property": "relaxed structure and formation energy", "method": {"name": "r²SCAN", "program": "dft", "known_error": "On alloys and other crystals with few anions or none in our tests, it missed measured formation enthalpies by 0.05 eV per atom and volumes by 1.5% on average. Its competing phases and elements may have used any of our builds. Put on one zero, their energies agreed within 0.13 meV per atom in nine of ten, but about one magnetic run in fifty ended in another state."}, "notes": ["A learned potential took the relaxation's first steps, and DFT finished it. No distortion of lower symmetry was looked for, except any that an order of spins or orbitals brings, so the crystal may be unstable against one.", "The hull is built from a list of measured and predicted phases of these elements, in the same method. Most of those were relaxed by a learned potential and then loosely by DFT, which in a few left the potential's cell as it was.", "In our tests the cohesive energies of 22 transition metals missed by 0.4 eV per atom on average, and a compound carries its elements' errors in proportion.", "The states at the Fermi level are averaged over about 0.1 eV.", "A label such as Pd1 counts that element's sites, in the structure's order.", "Our list of phases has no other structure of this formula, so none was compared."], "structure": {"cell": {"a": 7.786, "b": 4.51, "c": 10.208}, "sites": [["La", "2a", 0, 0, 0], ["Mg", "2b", 0.5, 0, 0.1332], ["Pd", "2a", 0, 0, 0.2809], ["Pd", "2b", 0.5, 0, 0.862], ["In", "4c", 0.213, 0, 0.7078], ["In", "4c", 0.3086, 0, 0.4211]], "relaxed_in": "r²SCAN", "before_relaxation": {"source": "a calculated one from the Open Quantum Materials Database", "space_group": "Amm2", "cell": {"a": 7.875, "b": 4.513, "c": 10.274}, "sites": [["La", "2a", 0, 0, 0], ["Mg", "2b", 0.5, 0, 0.1317], ["Pd", "2a", 0, 0, 0.2835], ["Pd", "2b", 0.5, 0, 0.8614], ["In", "4c", 0.2128, 0, 0.707], ["In", "4c", 0.3072, 0, 0.4219]]}}, "values": {"formation_energy_eV_per_atom": -0.615, "energy_above_hull_meV_per_atom": 42, "cohesive_energy_eV_per_atom": 3.54, "band_gap_eV": 0.0, "states_at_fermi_level_per_eV_per_atom": 0.4, "unenhanced_sommerfeld_coefficient_mJ_per_K2_per_mol_of_atoms": 0.94, "density_g_per_cm3": 7.74, "volume_Å3_per_atom": 22.41, "magnetic_order": "none", "dimensions_of_bonding": 3, "is_polar": true, "nearest_neighbours_Å": {"Pd–In": 2.73, "Mg–Pd": 2.77, "La–Pd": 2.87}, "neighbours": {"La": "3 Pd (1 at 2.87 and 2 at 3.18 Å) and 10 In (4 at 3.39, 2 at 3.41 and 4 at 3.51 Å)", "Mg": "3 Pd (1 at 2.77 and 2 at 3.25 Å) and 10 In (4 at 3.27, 2 at 3.30 and 4 at 3.46 Å)", "Pd1": "6 In (2 at 2.80 and 4 at 2.90 Å) and 3 La (1 at 2.87 and 2 at 3.18 Å)", "Pd2": "6 In (2 at 2.73 and 4 at 2.77 Å) and 3 Mg (1 at 2.77 and 2 at 3.25 Å)", "In1": "3 Pd (1 at 2.73 and 2 at 2.90 Å), 4 In (1 at 3.02, 2 at 3.22 and 1 at 3.32 Å), 2 Mg at 3.27 Å and 3 La (1 at 3.41 and 2 at 3.51 Å)", "In2": "3 Pd (2 at 2.77 and 1 at 2.80 Å), 4 In (1 at 2.98, 1 at 3.02 and 2 at 3.22 Å), 3 Mg (1 at 3.30 and 2 at 3.46 Å) and 2 La at 3.39 Å"}, "lowest_mixture_of_other_formulas": [{"formula": "LaPdIn4", "space_group": "Cmcm", "share_of_atoms": 0.75, "formation_energy_eV_per_atom": -0.636, "structure_is_by_analogy": true}, {"formula": "MgPd", "space_group": "Pm-3m", "share_of_atoms": 0.25, "formation_energy_eV_per_atom": -0.717, "structure_is_from": "the Materials Project"}], "energy_above_that_mixture_meV_per_atom": 42}, "notes_on_the_results": {"notes": ["The formation energy is relative to double hcp La, hcp Mg, fcc Pd (ferromagnetic in r²SCAN, unlike the real metal; the moments lower that metal by about 10 meV per Pd atom) and tetragonal In.", "No lower state came from starting with parallel spins."]}, "run_times": {"relaxation_and_ground_state": ["The learned potential PET-MAD, first guess at the structure, which DFT may not use (8 atoms): 12 s on 4 vCPUs (AMD EPYC).", "r²SCAN single point, 5 runs (8 atoms): from 14 s (240 k-points, light settings) to 33 s (540 k-points) on 4 vCPUs (AMD EPYC), summing to 2.1 min.", "r²SCAN relaxation, 2 runs (8 atoms): 13 s (240 k-points, 5 steps) and 19 s (540 k-points, 4 steps) on 16 vCPUs (AMD EPYC).", "r²SCAN single point with band energies (8 atoms, 240 k-points, bands at 244 k-points): 25 s on 16 vCPUs (AMD EPYC).", "Together these used 24 vCPU-minutes."]}}